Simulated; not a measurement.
{"formula": "Ti2TeSe6", "space_group": "C2/m", "property": "Seebeck coefficient against doping and temperature", "of": {"carriers": "holes"}, "method": {"name": "Boltzmann equation at a constant relaxation time, on r²SCAN's bands with spin–orbit coupling and without rVV10", "program": "The DFT code and BoltzTraP2 26.3.1", "known_error": "In our tests on six undoped semimetals at 300 K, it had the wrong sign in four, and missed the measured coefficients by 9 to 177 μV/K. In later tests with the DFT code on ScAs and WSi₂, whose bands overlap by over 1 eV, it had the right signs, and missed their small coefficients by up to 7 μV/K. In our tests on 18 doped crystals with gaps under 1 eV in r²SCAN, it missed 76 measured coefficients by 24 μV/K in the median, and nine in ten by under 100."}, "notes": ["BoltzTraP2 interpolated the bands from 339 k-points that symmetry leaves distinct, and misses further points near the edges by about 1 meV.", "The undoped values hang on the gap, and the coefficient above all on the assumption that electrons and holes have the same relaxation time.", "Each mass is that of one parabolic band with as many holes and the same conductivity or Seebeck coefficient. Those are of the holes alone, and count the undoped crystal's own among them.", "The values without an axis are for grains of all orientations side by side. In so low a symmetry the axes are the conductivity's principal ones, which are found anew at each doping and temperature.", "While one sign of carrier conducts, the coefficient depends on how the relaxation time changes with energy, and not on its length. The second set of values has scattering in proportion to the density of states, which in doped crystals missed measurements by more, nearly always falling short, and sometimes had the wrong sign.", "Doping only moves the Fermi level in the static crystal's bands, which is crude at 10²¹ per cm³. Phonon drag and polarons are left out, and whether the crystal can be so doped or so heated isn't calculated."], "caution": "Some of these results are doubtful; see the notes after them.", "values": {"net_doping_per_cm3": [1e+18, 1e+19, 1e+20, 1e+21], "seebeck_coefficient_microvolt_per_K": {"300 K": [22, 104, 84, 33], "600 K": [10, 29, 112, 65], "900 K": [16, 22, 72, 92]}, "seebeck_coefficient_with_scattering_by_density_of_states_microvolt_per_K": {"300 K": [112, 122, 42, -14], "600 K": [88, 90, 71, -10], "900 K": [73, 72, 66, 4]}, "seebeck_coefficient_by_axis_microvolt_per_K": {"best conducting": {"300 K": [-53, 51, 86, 43], "600 K": [-48, -28, 126, 84], "900 K": [-17, -10, 52, 113]}, "second": {"300 K": [128, 162, 81, 19], "600 K": [79, 92, 95, 39], "900 K": [45, 50, 87, 62]}, "third": {"300 K": [74, 136, 90, 44], "600 K": [66, 81, 130, 72], "900 K": [81, 85, 115, 96]}}, "conductivity_over_relaxation_time_1e18_per_ohm_m_s": {"300 K": [0.76, 0.93, 4.8, 26], "600 K": [3.1, 3.2, 5.0, 25], "900 K": [6.5, 6.6, 7.4, 24]}, "conductivity_over_relaxation_time_by_axis_1e18_per_ohm_m_s": {"best conducting": {"300 K": [1.3, 1.4, 6.9, 37], "600 K": [5.0, 4.9, 6.9, 37], "900 K": [10, 10, 11, 37]}, "second": {"300 K": [0.82, 1.2, 6.3, 33], "600 K": [3.6, 3.7, 6.8, 31], "900 K": [7.8, 7.9, 9.3, 28]}, "third": {"300 K": [0.17, 0.23, 1.3, 6.8], "600 K": [0.77, 0.79, 1.4, 7.1], "900 K": [1.6, 1.7, 2.0, 7.0]}}, "undoped_seebeck_coefficient_microvolt_per_K": {"300 K": 9, "600 K": 8, "900 K": 15}, "undoped_seebeck_coefficient_with_scattering_by_density_of_states_microvolt_per_K": {"300 K": 108, "600 K": 88, "900 K": 73}, "undoped_seebeck_coefficient_by_axis_microvolt_per_K": {"best conducting": {"300 K": -67, "600 K": -50, "900 K": -18}, "second": {"300 K": 119, "600 K": 78, "900 K": 44}, "third": {"300 K": 63, "600 K": 64, "900 K": 80}}, "undoped_conductivity_over_relaxation_time_1e18_per_ohm_m_s": {"300 K": 0.76, "600 K": 3.1, "900 K": 6.5}, "undoped_conductivity_over_relaxation_time_by_axis_1e18_per_ohm_m_s": {"best conducting": {"300 K": 1.3, "600 K": 5.0, "900 K": 10}, "second": {"300 K": 0.8, "600 K": 3.5, "900 K": 7.8}, "third": {"300 K": 0.17, "600 K": 0.76, "900 K": 1.6}}, "undoped_carriers_of_each_sign_per_cm3": {"300 K": 8e+18, "600 K": 4.3e+19, "900 K": 1.2e+20}, "fermi_level_below_the_valence_band_top_eV": {"300 K": [0.0, 0.01, 0.11, 0.37], "600 K": [0.02, 0.03, 0.1, 0.35], "900 K": [0.05, 0.06, 0.09, 0.33]}, "conductivity_mass_in_electron_masses": {"300 K": [0.5, 0.51, 0.59, 1.1], "600 K": [0.61, 0.62, 0.66, 1.1], "900 K": [0.77, 0.77, 0.8, 1.2]}, "seebeck_mass_in_electron_masses": {"300 K": [0.59, 0.6, 0.64, 1.1], "600 K": [0.66, 0.66, 0.69, 1.1], "900 K": [0.78, 0.78, 0.81, 1.1]}, "highest_power_factor_over_relaxation_time_1e10_W_per_m_K2_s": {"300 K": 3.5, "600 K": 10, "900 K": 20}, "doping_at_that_power_factor_per_cm3": {"300 K": 6e+19, "600 K": 1e+21, "900 K": 1e+21}, "seebeck_coefficient_at_that_power_factor_microvolt_per_K": {"300 K": 104, "600 K": 65, "900 K": 92}, "with_a_coefficient_of_at_least_100_microvolt_per_K": {"highest_power_factor_over_relaxation_time_1e10_W_per_m_K2_s": {"600 K": 9.4, "900 K": 19}, "doping_at_that_power_factor_per_cm3": {"600 K": 2e+20, "900 K": 7e+20}, "seebeck_coefficient_at_that_power_factor_microvolt_per_K": {"600 K": 101, "900 K": 101}}, "gap_of_these_bands_eV": 0.05}, "structure": {"cell": {"a": 16.491, "b": 3.671, "c": 7.564, "beta": 104.19}, "sites": [["Ti", "4i", 0.3268, 0, 0.6551], ["Te", "2a", 0, 0, 0], ["Se", "4i", 0.1716, 0, 0.1033], ["Se", "4i", 0.1694, 0, 0.5819], ["Se", "4i", 0.4891, 0, 0.7245]], "relaxed_in": "r²SCAN+rVV10", "starting_structure": "a calculated one from the Alexandria database"}, "ground_state": {"method": "r²SCAN+rVV10", "program": "dft", "energy_above_hull_meV_per_atom": 30, "magnetic_order": "none"}, "notes_on_the_results": {"notes": ["The undoped crystal's own electrons and holes change the coefficient by 10 μV/K or more up to 10¹⁹ per cm³ at 300 K, up to 10²⁰ at 600 K and up to 10²⁰ at 900 K, and the second set's often at heavier doping and lower temperature too. Those values hang on the gap, and on giving electrons and holes the same relaxation time. r²SCAN usually makes a gap too narrow. HSE06 gives these bands a gap of 0.38 eV.", "The bands have a gap of 0.05 eV, against a gap of 0.08 eV without spin–orbit coupling. A narrow gap or an overlap can change much with the method, and these results with it.", "Within 0.3 eV of their top, the valence bands have maxima at the zone-boundary point k = (0, 0, 0.5) (one valley). Here k is in the reciprocal axes of the conventional cell. Valleys with a barrier of under 15 meV between them count as one.", "The highest power factor is sought among the dopings of 10¹⁷ to 10²¹ per cm³ that give the coefficient the carriers' own sign, and leave the Fermi level within 0.5 eV of the gap. At 600 and 900 K it is still rising at one of those limits. At 600 and 900 K its coefficient is under 100 μV/K in size, so the carriers' own conduction of heat would leave a poor thermoelectric.", "The remaining notes are on the crystal's structure and ground state.", "In r²SCAN+rVV10, a gap as narrow as this crystal's is often half the real one, or less."]}, "run_times": {"this_property": ["r²SCAN single point, 2 runs (9 atoms): 11 s (36 k-points) and 24 s (200 k-points) on 4 vCPUs (AMD EPYC).", "r²SCAN single point with band energies (9 atoms, 108 k-points, bands at 179 k-points): 13 s on 16 vCPUs (AMD EPYC).", "r²SCAN single point with band energies (9 atoms, 108 k-points, bands at 22 k-points): 20 s on 4 vCPUs (AMD EPYC).", "r²SCAN+SOC single point with band energies, 3 runs (9 atoms, 96 k-points): from 14 s (bands at 58 k-points) to 43 s (bands at 196 k-points) on 16 vCPUs (AMD EPYC), summing to 82 s.", "BoltzTraP2, band interpolation and Boltzmann transport (9 atoms, 9 bands, 339 irreducible k-points): 5 s on 4 vCPUs (Intel Xeon).", "BoltzTraP2, band interpolation and search for valleys (9 atoms, 9 bands, 339 irreducible k-points): 3 s on 4 vCPUs (Intel Xeon).", "Together these used 30 vCPU-minutes."]}}